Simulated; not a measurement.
{"material": "Ge₀.₈₇₅Sn₀.₁₂₅/In₀.₃₁₂₅Ga₀.₆₈₇₅P on GaAs(110)", "family": "junctions between semiconductors of different families", "design": {"substrate": "GaAs", "face": "110", "first": "Ge0.875Sn0.125", "second": "In0.3125Ga0.6875P"}, "junction": "Ge₀.₈₇₅Sn₀.₁₂₅/In₀.₃₁₂₅Ga₀.₆₈₇₅P on GaAs(110)", "substrate": "GaAs", "face": "110", "method": "VASP. Each layer is strained to the substrate's lattice and relaxed in r²SCAN+rVV10. Its band edges are HSE06's, plus the shift that spin–orbit coupling gives the valence edge in r²SCAN. A superlattice of the two, relaxed in r²SCAN, lines them up. An alloy's conduction edge is the centre of its lowest unfolded valley. Its valence edge comes from the centre of its cell's three top levels, split again by the standard three-band formula, with its parents' calculated splitting under this strain and the cell's own strength of spin–orbit coupling.", "check_against_measurements": {"summary": "Against 14 measured junctions between families, the barrier for holes missed by 0.38 eV on average and by up to 0.75. Ten have germanium or its tin alloy as one side, six of them from one laboratory, and all ten steps came out too large in size. Only two join a III–V to a II–VI, and both came out about 0.2 eV too small. The other two, with silicon and copper chloride, came out 0.6 eV too small, and silicon-rich layers were left out of these rules after that was seen. Ten were measured on (001), where the offset depends on the interface's make-up, and all were calculated on (110). Barriers for electrons missed by 0.34 on average, their changes were no better than predicting none, and the gaps weren't scored.", "properties": {"barrier for holes": {"bar": "missed, with values 0.38 eV off on average against a bar of 0.34, though its error in a change is 0.17 where predicting no change has 0.49", "least_change_taken_as_resolved": "0.65 eV"}}, "failed": {"barrier for electrons": "an error in a change of 0.34 eV, against a bar of 0.17 and 0.33 for predicting no change"}}, "limits": "The atoms are at rest and the interfaces abrupt. Each layer is taken as coherent and uniform, whether or not it could be grown so. This method's gaps are mostly too small, by up to about 0.3 eV in cubic III–V compounds, 0.5 in cubic II–VI ones and 0.9 in ZnO, so it can close a narrow gap that is really open. Real interfaces between families mix and dope each other, which is left out. Against the centre of the top levels in cells of 256 atoms, in r²SCAN without spin–orbit coupling, an alloy's valence edge was mostly within 0.04 eV, but up to 0.12 too low in alloys of very unlike anions, whose highest, partly localised level lay up to 0.18 above it. The small cell also mixes the valleys, so the conduction edge can lie 0.3 eV above the cell's lowest level, and is then uncertain by about 0.1.", "definition": "A barrier is the step in energy that a carrier meets in passing from the first layer into the second, as the mean of the superlattice's two interfaces. For electrons it is the second layer's conduction edge less the first's, and for holes the first layer's valence edge less the second's.", "barriers_eV": {"HSE06": {"electrons": 0.438, "holes": 1.123}, "HSE06 with spin–orbit coupling": {"electrons": 0.438, "holes": 1.219}}, "alignment_as_calculated": "of type I, with both carriers in the first layer, though its smaller barrier is near enough to zero for the method's error to change the type", "first_layer": {"material": "Ge0.875Sn0.125", "cell": "one special quasirandom structure of 32 atoms", "unstrained_a_by_Vegards_law_A": 5.761, "mean_strain_in_plane_percent": -1.91, "strain_along_growth_axis_percent": 1.18, "mean_tensile_stress_in_plane_GPa": -3.3, "mean_bond_lengths_A": {"Ge–Ge": 2.443, "Ge–Sn": 2.57, "Sn–Sn": 2.685}, "band_gap_eV": {"HSE06": 0.371, "HSE06 with spin–orbit coupling": 0.268}, "HSE06_valleys_above_conduction_edge_eV": {"L": [0.38, 0.35, 0.02, 0.0], "Γ": [0.11], "Δ": [0.5, 0.49, 0.23], "X": [0.64, 0.57, 0.28]}, "splitting_of_top_two_valence_bands_from_its_parents_under_this_strain_eV": 0.128, "small_cells_own_highest_level_above_the_valence_edge_eV": 0.014, "structure_before_relaxing": {"cell_A": [[7.992, 0.0, 0.0], [0.0, 11.302, 0.0], [0.0, 0.0, 8.242]], "symbols": ["Ge", "Ge", "Ge", "Ge", "Ge", "Ge", "Ge", "Sn", "Ge", "Ge", "Ge", "Ge", "Ge", "Sn", "Ge", "Sn", "Ge", "Ge", "Ge", "Ge", "Ge", "Ge", "Ge", "Ge", "Ge", "Ge", "Ge", "Ge", "Ge", "Ge", "Sn", "Ge"], "positions_A": [[0.0, 0.0, 1.03], [0.0, 1.413, 3.091], [1.998, 2.826, 3.091], [1.998, 4.238, 1.03], [0.0, 0.0, 5.151], [0.0, 1.413, 7.212], [1.998, 2.826, 7.212], [1.998, 4.238, 5.151], [0.0, 5.651, 1.03], [0.0, 7.064, 3.091], [1.998, 8.476, 3.091], [1.998, 9.889, 1.03], [0.0, 5.651, 5.151], [0.0, 7.064, 7.212], [1.998, 8.476, 7.212], [1.998, 9.889, 5.151], [3.996, 0.0, 1.03], [3.996, 1.413, 3.091], [5.994, 2.826, 3.091], [5.994, 4.238, 1.03], [3.996, 0.0, 5.151], [3.996, 1.413, 7.212], [5.994, 2.826, 7.212], [5.994, 4.238, 5.151], [3.996, 5.651, 1.03], [3.996, 7.064, 3.091], [5.994, 8.476, 3.091], [5.994, 9.889, 1.03], [3.996, 5.651, 5.151], [3.996, 7.064, 7.212], [5.994, 8.476, 7.212], [5.994, 9.889, 5.151]]}, "structure_after_relaxing": {"cell_A": [[7.992, 0.0, 0.0], [0.0, 11.302, 0.0], [0.0, 0.0, 8.243]], "symbols": ["Ge", "Ge", "Ge", "Ge", "Ge", "Ge", "Ge", "Sn", "Ge", "Ge", "Ge", "Ge", "Ge", "Sn", "Ge", "Sn", "Ge", "Ge", "Ge", "Ge", "Ge", "Ge", "Ge", "Ge", "Ge", "Ge", "Ge", "Ge", "Ge", "Ge", "Sn", "Ge"], "positions_A": [[0.002, 0.012, 1.051], [-0.015, 1.428, 3.063], [2.012, 2.745, 3.003], [2.015, 4.18, 1.064], [-0.061, 0.112, 5.135], [-0.033, 1.401, 7.244], [1.994, 2.762, 7.306], [2.008, 4.176, 5.127], [-0.007, 5.536, 1.132], [-0.033, 7.05, 3.048], [1.997, 8.409, 3.004], [2.018, 9.893, 1.053], [-0.081, 5.643, 5.033], [0.049, 6.961, 7.237], [2.09, 8.477, 7.314], [2.012, 9.88, 5.144], [4.003, 0.031, 1.064], [4.007, 1.421, 3.062], [5.972, 2.836, 3.077], [5.976, 4.194, 1.049], [4.056, 0.133, 5.123], [4.025, 1.405, 7.245], [5.992, 2.86, 7.229], [5.968, 4.214, 5.134], [4.003, 5.616, 1.048], [4.024, 7.053, 3.063], [5.99, 8.515, 3.069], [5.986, 9.973, 1.133], [4.058, 5.721, 5.143], [3.965, 6.983, 7.25], [5.924, 8.613, 7.213], [5.981, 9.993, 5.034]]}}, "second_layer": {"material": "In0.3125Ga0.6875P", "cell": "one special quasirandom structure of 32 atoms", "unstrained_a_by_Vegards_law_A": 5.576, "mean_strain_in_plane_percent": 1.35, "strain_along_growth_axis_percent": -0.78, "mean_tensile_stress_in_plane_GPa": 2.2, "mean_bond_lengths_A": {"Ga–P": 2.389, "In–P": 2.527}, "band_gap_eV": {"HSE06": 1.932, "HSE06 with spin–orbit coupling": 1.924}, "HSE06_valleys_above_conduction_edge_eV": {"Γ": [0.0], "L": [0.15, 0.13, 0.32, 0.31], "X": [0.26, 0.26, 0.22], "Δ": [0.25, 0.25, 0.22]}, "splitting_of_top_two_valence_bands_from_its_parents_under_this_strain_eV": 0.122, "small_cells_own_highest_level_above_the_valence_edge_eV": 0.019, "structure_before_relaxing": {"cell_A": [[7.992, 0.0, 0.0], [0.0, 11.302, 0.0], [0.0, 0.0, 7.823]], "symbols": ["In", "P", "Ga", "P", "In", "P", "In", "P", "Ga", "P", "In", "P", "Ga", "P", "Ga", "P", "In", "P", "Ga", "P", "Ga", "P", "Ga", "P", "Ga", "P", "Ga", "P", "Ga", "P", "Ga", "P"], "positions_A": [[0.0, 0.0, 0.978], [0.0, 1.413, 2.934], [1.998, 2.826, 2.934], [1.998, 4.238, 0.978], [0.0, 0.0, 4.889], [0.0, 1.413, 6.845], [1.998, 2.826, 6.845], [1.998, 4.238, 4.889], [0.0, 5.651, 0.978], [0.0, 7.064, 2.934], [1.998, 8.476, 2.934], [1.998, 9.889, 0.978], [0.0, 5.651, 4.889], [0.0, 7.064, 6.845], [1.998, 8.476, 6.845], [1.998, 9.889, 4.889], [3.996, 0.0, 0.978], [3.996, 1.413, 2.934], [5.994, 2.826, 2.934], [5.994, 4.238, 0.978], [3.996, 0.0, 4.889], [3.996, 1.413, 6.845], [5.994, 2.826, 6.845], [5.994, 4.238, 4.889], [3.996, 5.651, 0.978], [3.996, 7.064, 2.934], [5.994, 8.476, 2.934], [5.994, 9.889, 0.978], [3.996, 5.651, 4.889], [3.996, 7.064, 6.845], [5.994, 8.476, 6.845], [5.994, 9.889, 4.889]]}, "structure_after_relaxing": {"cell_A": [[7.992, 0.0, 0.0], [0.0, 11.302, 0.0], [0.0, 0.0, 7.824]], "symbols": ["In", "P", "Ga", "P", "In", "P", "In", "P", "Ga", "P", "In", "P", "Ga", "P", "Ga", "P", "In", "P", "Ga", "P", "Ga", "P", "Ga", "P", "Ga", "P", "Ga", "P", "Ga", "P", "Ga", "P"], "positions_A": [[-0.04, -0.011, 0.988], [0.005, 1.605, 2.936], [2.014, 2.915, 2.952], [2.008, 4.358, 1.065], [-0.03, -0.011, 4.882], [-0.109, 1.535, 6.848], [2.02, 2.886, 6.833], [1.999, 4.38, 4.806], [-0.037, 5.646, 0.976], [-0.108, 6.984, 2.947], [2.012, 8.386, 2.955], [1.994, 9.806, 0.884], [-0.034, 5.643, 4.89], [-0.0, 7.043, 6.828], [2.016, 8.403, 6.823], [2.1, 9.902, 4.979], [4.031, -0.015, 0.987], [3.996, 1.513, 3.024], [5.98, 2.899, 2.95], [5.974, 4.251, 0.963], [4.038, -0.002, 4.888], [4.11, 1.441, 6.757], [5.976, 2.891, 6.83], [5.99, 4.272, 4.905], [4.024, 5.642, 0.976], [4.101, 6.96, 2.936], [5.975, 8.38, 2.951], [5.992, 9.692, 0.991], [4.027, 5.642, 4.891], [3.995, 7.02, 6.842], [5.976, 8.387, 6.827], [5.904, 9.785, 4.873]]}}, "superlattice_before_relaxing": {"cell_A": [[7.992, 0.0, 0.0], [0.0, 11.302, 0.0], [0.0, 0.0, 32.135]], "symbols": ["Ge", "Ge", "Ge", "Ge", "Ge", "Ge", "Ge", "Sn", "Ge", "Ge", "Ge", "Ge", "Ge", "Sn", "Ge", "Sn", "Ge", "Ge", "Ge", "Ge", "Ge", "Ge", "Ge", "Ge", "Ge", "Ge", "Ge", "Ge", "Ge", "Ge", "Sn", "Ge", "Ge", "Ge", "Ge", "Ge", "Ge", "Ge", "Ge", "Sn", "Ge", "Ge", "Ge", "Ge", "Ge", "Sn", "Ge", "Sn", "Ge", "Ge", "Ge", "Ge", "Ge", "Ge", "Ge", "Ge", "Ge", "Ge", "Ge", "Ge", "Ge", "Ge", "Sn", "Ge", "In", "P", "Ga", "P", "In", "P", "In", "P", "Ga", "P", "In", "P", "Ga", "P", "Ga", "P", "In", "P", "Ga", "P", "Ga", "P", "Ga", "P", "Ga", "P", "Ga", "P", "Ga", "P", "Ga", "P", "In", "P", "Ga", "P", "In", "P", "In", "P", "Ga", "P", "In", "P", "Ga", "P", "Ga", "P", "In", "P", "Ga", "P", "Ga", "P", "Ga", "P", "Ga", "P", "Ga", "P", "Ga", "P", "Ga", "P"], "positions_A": [[0.002, 0.012, 1.051], [7.977, 1.428, 3.063], [2.012, 2.745, 3.003], [2.015, 4.18, 1.064], [7.931, 0.112, 5.135], [7.959, 1.401, 7.244], [1.994, 2.762, 7.306], [2.008, 4.176, 5.127], [7.985, 5.536, 1.132], [7.959, 7.05, 3.048], [1.997, 8.409, 3.004], [2.018, 9.893, 1.053], [7.911, 5.643, 5.033], [0.049, 6.961, 7.237], [2.09, 8.477, 7.314], [2.012, 9.88, 5.144], [4.003, 0.031, 1.064], [4.007, 1.421, 3.062], [5.972, 2.836, 3.077], [5.976, 4.194, 1.049], [4.056, 0.133, 5.123], [4.025, 1.405, 7.245], [5.992, 2.86, 7.229], [5.968, 4.214, 5.134], [4.003, 5.616, 1.048], [4.024, 7.053, 3.063], [5.99, 8.515, 3.069], [5.986, 9.973, 1.133], [4.058, 5.721, 5.143], [3.965, 6.983, 7.25], [5.924, 8.613, 7.213], [5.981, 9.993, 5.034], [0.002, 0.012, 9.294], [7.977, 1.428, 11.306], [2.012, 2.745, 11.246], [2.015, 4.18, 9.307], [7.931, 0.112, 13.378], [7.959, 1.401, 15.488], [1.994, 2.762, 15.549], [2.008, 4.176, 13.371], [7.985, 5.536, 9.375], [7.959, 7.05, 11.292], [1.997, 8.409, 11.247], [2.018, 9.893, 9.296], [7.911, 5.643, 13.276], [0.049, 6.961, 15.481], [2.09, 8.477, 15.557], [2.012, 9.88, 13.387], [4.003, 0.031, 9.307], [4.007, 1.421, 11.306], [5.972, 2.836, 11.321], [5.976, 4.194, 9.293], [4.056, 0.133, 13.366], [4.025, 1.405, 15.488], [5.992, 2.86, 15.472], [5.968, 4.214, 13.377], [4.003, 5.616, 9.292], [4.024, 7.053, 11.306], [5.99, 8.515, 11.312], [5.986, 9.973, 9.376], [4.058, 5.721, 13.386], [3.965, 6.983, 15.493], [5.924, 8.613, 15.456], [5.981, 9.993, 13.277], [7.952, 11.291, 17.475], [0.005, 1.605, 19.422], [2.014, 2.915, 19.439], [2.008, 4.358, 17.552], [7.962, 11.291, 21.369], [7.883, 1.535, 23.335], [2.02, 2.886, 23.32], [1.999, 4.38, 21.292], [7.955, 5.646, 17.462], [7.884, 6.984, 19.434], [2.012, 8.386, 19.442], [1.994, 9.806, 17.37], [7.958, 5.643, 21.377], [7.992, 7.043, 23.314], [2.016, 8.403, 23.31], [2.1, 9.902, 21.466], [4.031, 11.287, 17.473], [3.996, 1.513, 19.511], [5.98, 2.899, 19.437], [5.974, 4.251, 17.449], [4.038, 11.3, 21.375], [4.11, 1.441, 23.244], [5.976, 2.891, 23.317], [5.99, 4.272, 21.392], [4.024, 5.642, 17.462], [4.101, 6.96, 19.422], [5.975, 8.38, 19.437], [5.992, 9.692, 17.478], [4.027, 5.642, 21.378], [3.995, 7.02, 23.329], [5.976, 8.387, 23.314], [5.904, 9.785, 21.36], [7.952, 11.291, 25.299], [0.005, 1.605, 27.246], [2.014, 2.915, 27.263], [2.008, 4.358, 25.376], [7.962, 11.291, 29.193], [7.883, 1.535, 31.159], [2.02, 2.886, 31.144], [1.999, 4.38, 29.117], [7.955, 5.646, 25.286], [7.884, 6.984, 27.258], [2.012, 8.386, 27.266], [1.994, 9.806, 25.194], [7.958, 5.643, 29.201], [7.992, 7.043, 31.138], [2.016, 8.403, 31.134], [2.1, 9.902, 29.29], [4.031, 11.287, 25.297], [3.996, 1.513, 27.335], [5.98, 2.899, 27.261], [5.974, 4.251, 25.273], [4.038, 11.3, 29.199], [4.11, 1.441, 31.068], [5.976, 2.891, 31.141], [5.99, 4.272, 29.216], [4.024, 5.642, 25.286], [4.101, 6.96, 27.246], [5.975, 8.38, 27.262], [5.992, 9.692, 25.302], [4.027, 5.642, 29.202], [3.995, 7.02, 31.153], [5.976, 8.387, 31.138], [5.904, 9.785, 29.184]]}, "superlattice_after_relaxing": {"cell_A": [[7.992, 0.0, 0.0], [0.0, 11.302, 0.0], [0.0, 0.0, 32.135]], "symbols": ["Ge", "Ge", "Ge", "Ge", "Ge", "Ge", "Ge", "Sn", "Ge", "Ge", "Ge", "Ge", "Ge", "Sn", "Ge", "Sn", "Ge", "Ge", "Ge", "Ge", "Ge", "Ge", "Ge", "Ge", "Ge", "Ge", "Ge", "Ge", "Ge", "Ge", "Sn", "Ge", "Ge", "Ge", "Ge", "Ge", "Ge", "Ge", "Ge", "Sn", "Ge", "Ge", "Ge", "Ge", "Ge", "Sn", "Ge", "Sn", "Ge", "Ge", "Ge", "Ge", "Ge", "Ge", "Ge", "Ge", "Ge", "Ge", "Ge", "Ge", "Ge", "Ge", "Sn", "Ge", "In", "P", "Ga", "P", "In", "P", "In", "P", "Ga", "P", "In", "P", "Ga", "P", "Ga", "P", "In", "P", "Ga", "P", "Ga", "P", "Ga", "P", "Ga", "P", "Ga", "P", "Ga", "P", "Ga", "P", "In", "P", "Ga", "P", "In", "P", "In", "P", "Ga", "P", "In", "P", "Ga", "P", "Ga", "P", "In", "P", "Ga", "P", "Ga", "P", "Ga", "P", "Ga", "P", "Ga", "P", "Ga", "P", "Ga", "P"], "positions_A": [[-0.04, 0.017, 1.085], [7.955, 1.546, 3.023], [1.997, 2.883, 2.924], [1.996, 4.416, 1.046], [7.934, 0.266, 5.108], [7.955, 1.549, 7.206], [1.989, 2.908, 7.304], [2.013, 4.261, 5.093], [7.949, 5.77, 0.981], [7.938, 7.205, 2.979], [1.99, 8.546, 2.99], [1.987, 9.914, 0.972], [7.918, 5.738, 4.93], [0.049, 7.077, 7.139], [2.085, 8.605, 7.278], [2.009, 10.024, 5.119], [4.025, -0.002, 1.013], [4.017, 1.542, 2.939], [5.976, 2.996, 3.031], [5.98, 4.307, 0.971], [4.039, 0.303, 5.047], [4.019, 1.553, 7.185], [5.988, 3.004, 7.204], [5.96, 4.336, 5.105], [4.025, 5.765, 1.055], [4.032, 7.213, 3.054], [5.986, 8.674, 3.052], [5.994, 9.868, 0.943], [4.046, 5.836, 5.098], [3.962, 7.11, 7.2], [5.924, 8.742, 7.163], [5.971, 10.166, 5.0], [-0.006, 0.144, 9.227], [7.977, 1.555, 11.225], [2.013, 2.879, 11.238], [2.01, 4.331, 9.301], [7.935, 0.25, 13.285], [7.946, 1.535, 15.355], [1.995, 2.88, 15.516], [2.009, 4.344, 13.356], [7.977, 5.689, 9.318], [7.959, 7.21, 11.235], [1.998, 8.565, 11.215], [2.012, 10.031, 9.252], [7.91, 5.81, 13.219], [0.039, 6.935, 15.533], [2.082, 8.469, 15.5], [2.006, 9.995, 13.388], [4.002, 0.16, 9.228], [4.005, 1.539, 11.23], [5.97, 2.962, 11.295], [5.973, 4.334, 9.271], [4.047, 0.265, 13.297], [4.042, 1.538, 15.386], [5.996, 2.994, 15.401], [5.97, 4.386, 13.329], [4.003, 5.761, 9.252], [4.022, 7.207, 11.255], [5.986, 8.666, 11.309], [5.984, 10.097, 9.344], [4.062, 5.883, 13.325], [3.982, 6.991, 15.505], [5.94, 8.642, 15.476], [5.981, 10.123, 13.311], [7.983, 11.277, 17.42], [0.023, 1.475, 19.466], [2.034, 2.751, 19.502], [2.031, 4.106, 17.546], [7.962, 11.138, 21.398], [7.886, 1.39, 23.371], [2.024, 2.745, 23.332], [2.003, 4.264, 21.315], [7.98, 5.397, 17.609], [7.9, 6.833, 19.502], [2.022, 8.251, 19.452], [2.024, 9.765, 17.43], [7.963, 5.522, 21.453], [7.995, 6.916, 23.382], [2.019, 8.271, 23.35], [2.1, 9.751, 21.494], [4.019, 11.315, 17.493], [3.995, 1.38, 19.623], [5.979, 2.726, 19.497], [5.972, 4.099, 17.511], [4.042, 11.139, 21.445], [4.115, 1.301, 23.302], [5.982, 2.753, 23.348], [5.998, 4.147, 21.426], [4.017, 5.487, 17.463], [4.095, 6.803, 19.44], [5.975, 8.223, 19.495], [5.988, 9.768, 17.714], [4.033, 5.516, 21.42], [3.999, 6.89, 23.376], [5.98, 8.253, 23.367], [5.907, 9.628, 21.419], [7.955, 11.171, 25.364], [0.005, 1.49, 27.322], [2.014, 2.8, 27.285], [2.01, 4.221, 25.39], [7.962, 11.173, 29.276], [7.9, 1.369, 31.309], [2.025, 2.778, 31.193], [1.998, 4.243, 29.142], [7.96, 5.51, 25.332], [7.882, 6.846, 27.301], [2.011, 8.246, 27.29], [1.996, 9.681, 25.23], [7.957, 5.508, 29.246], [7.991, 7.027, 31.104], [2.013, 8.394, 31.182], [2.1, 9.797, 29.284], [4.031, 11.165, 25.372], [3.998, 1.407, 27.403], [5.982, 2.785, 27.297], [5.979, 4.119, 25.304], [4.035, 11.173, 29.249], [4.091, 1.276, 31.169], [5.972, 2.745, 31.216], [5.992, 4.121, 29.27], [4.025, 5.505, 25.327], [4.103, 6.82, 27.296], [5.975, 8.246, 27.274], [5.993, 9.57, 25.336], [4.028, 5.506, 29.264], [3.992, 6.997, 31.163], [5.975, 8.369, 31.134], [5.902, 9.685, 29.157]]}, "run_times": ["r²SCAN+rVV10 relaxation of a strained layer in VASP, 2 runs (32 atoms): 1,006 to 1,881 s each on 16 vCPUs (AMD EPYC, Intel Xeon).", "r²SCAN and HSE06 levels of a strained layer in VASP, 2 runs (32 atoms): 2,065 to 3,439 s each on 16 vCPUs (AMD EPYC, Intel Xeon).", "r²SCAN levels of a strained layer, without and with spin–orbit coupling, in VASP, 2 runs (32 atoms): 454 to 1,372 s each on 16 vCPUs (AMD EPYC).", "r²SCAN relaxation of the superlattice in VASP (128 atoms): 3,044 s on 60 vCPUs (AMD EPYC)."]}